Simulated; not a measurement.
{"material": "amorphous Si₀.₅Ti₀.₅O₁.₂₂N₀.₅₂ on GaN", "family": "amorphous insulators on GaN and silicon carbide", "design": {"channel": "GaN", "host": "Ti", "guest": "Si", "share": 0.5, "nitrogen": 0.3}, "what": "one cell of amorphous Si₀.₅Ti₀.₅O₁.₂₂N₀.₅₂", "formula": "Ti21N22O51Si21", "method": "Quenched from the melt with the learned potential PET-MAD, which also gave the vibrations, and relaxed with its cell in r²SCAN (our DFT code). The gap with vibrations is from one snapshot, so its difference from the gap at rest is noisy. A gap is at Γ. It passes over one filled level for every 20 anions, and up to as many empty ones that are spread over fewer than ten atoms. The optical permittivity is from r²SCAN in VASP.", "check_against_measurements": {"summary": "Barriers for holes were compared with 18 photoemission values from three groups, mostly of simple oxides on GaN. A change of insulator within one group's values was 0.63 eV off, against 1.03 eV for predicting no change, but among the metal oxides alone it was hardly better than predicting no change. Barriers for electrons failed the same check (1.6 eV off, no better than no change), and oxynitrides, the interface's own dipole and the other properties are unchecked.", "properties": {"barrier for holes": {"bar": "missed, with an error in a change of 0.63 eV, where 0.5 was allowed and predicting no change gives 1.03", "least_change_taken_as_resolved": "0.65 eV"}}, "failed": {"barrier for electrons": "an error in a change of 1.63 eV, against a bar of 0.50 and 1.60 for predicting no change"}}, "known_limit": "Against 12 measured cases on GaN and SiC, ten of this method's conduction edges were within about 0.8 eV, as often high as low. MgO's was about 3 eV too low, and that of an oxide of Al and Ti 1.5 eV too high. So a change in the barrier for electrons between insulators was no better than predicting none.", "caveats": ["By our own rule, a cell is partly crystallised if its cations' strongest Bragg peak is over half a perfect crystal's. Glassy ones have 0.15 to 0.4 of it, and some lie between.", "The hybrid's gaps of these glasses can miss those of real films by about 2 eV either way. Silica's is 9.9 eV against a measured 8.9 (Afanas'ev and Stesmans, 2000), and MgO's barriers on GaN are 2.3 eV for holes and 0.1 for electrons, against a measured 1.2 and 2.8 (Supardan and colleagues, 2019)."], "quench_ps": 13.8, "partly_crystallised": false, "density_g_cm3": 2.694, "optical_permittivity_zz": 3.715, "gap_ev": {"r2scan": 2.766, "hse06": 3.774, "dielectric_dependent_pbe0": 4.698, "dielectric_dependent_pbe0_with_vibrations": 4.689}, "cations": {"Si": {"anions_around": 4.0, "median_bond_angstrom": 1.643}, "Ti": {"anions_around": 4.81, "median_bond_angstrom": 1.895}}, "largest_force_left_ev_angstrom": 0.041, "structure_from_learned_potential": {"lattice_angstrom": [[11.867, 0.0, 0.0], [0.0, 11.867, 0.0], [0.0, 0.0, 11.867]], "sites_fractional": [["N", 0.5695, 0.6665, 0.7399], ["O", 0.9803, 0.2154, 0.0291], ["O", 0.7263, 0.8317, 0.2988], ["N", 0.2655, 0.8912, 0.9239], ["Si", 0.2148, 0.0106, 0.1827], ["Si", 0.0157, 0.1465, 0.9155], ["Si", 0.4423, 0.738, 0.5145], ["Ti", 0.3948, 0.818, 0.249], ["N", 0.5592, 0.6593, 0.0476], ["O", 0.0374, 0.0849, 0.627], ["O", 0.1635, 0.913, 0.7019], ["Ti", 0.3867, 0.9936, 0.9889], ["O", 0.6372, 0.9769, 0.4784], ["O", 0.2378, 0.1384, 0.7047], ["Si", 0.3265, 0.2846, 0.367], ["Ti", 0.7854, 0.2066, 0.9103], ["Si", 0.1899, 0.2635, 0.7556], ["O", 0.0304, 0.6314, 0.3531], ["O", 0.1414, 0.9148, 0.1181], ["Si", 0.9403, 0.2727, 0.1477], ["O", 0.649, 0.524, 0.2102], ["Si", 0.4411, 0.584, 0.0045], ["O", 0.3502, 0.1482, 0.3705], ["Si", 0.5047, 0.353, 0.9436], ["O", 0.1804, 0.5289, 0.5093], ["N", 0.0304, 0.7329, 0.9392], ["Si", 0.3125, 0.448, 0.1787], ["O", 0.5492, 0.9904, 0.0584], ["O", 0.8379, 0.3525, 0.8874], ["O", 0.6316, 0.9364, 0.7021], ["N", 0.3118, 0.0873, 0.1007], ["O", 0.8571, 0.9582, 0.1559], ["O", 0.6673, 0.1455, 0.8375], ["Si", 0.5418, 0.6053, 0.1818], ["O", 0.3987, 0.5116, 0.6862], ["N", 0.5884, 0.7463, 0.5148], ["N", 0.129, 0.7779, 0.4996], ["O", 0.9531, 0.5424, 0.8255], ["O", 0.8947, 0.1689, 0.2251], ["Ti", 0.9884, 0.7541, 0.4312], ["Ti", 0.5797, 0.8214, 0.0248], ["Ti", 0.5644, 0.5132, 0.7577], ["O", 0.2112, 0.0114, 0.5128], ["Ti", 0.7264, 0.4546, 0.0918], ["N", 0.2628, 0.3735, 0.8091], ["O", 0.029, 0.555, 0.1152], ["O", 0.7699, 0.1352, 0.0449], ["N", 0.3298, 0.7722, 0.6], ["Ti", 0.6641, 0.6502, 0.6121], ["O", 0.5044, 0.1615, 0.192], ["Ti", 0.4513, 0.486, 0.5435], ["Si", 0.3536, 0.7831, 0.9581], ["Ti", 0.3053, 0.5134, 0.8162], ["O", 0.8706, 0.7413, 0.5344], ["N", 0.3484, 0.3159, 0.228], ["O", 0.0587, 0.0189, 0.9348], ["O", 0.5484, 0.1233, 0.6302], ["O", 0.7663, 0.7346, 0.7174], ["Ti", 0.6293, 0.8121, 0.7963], ["Si", 0.6469, 0.0309, 0.6036], ["O", 0.7198, 0.5042, 0.7939], ["Ti", 0.205, 0.378, 0.5233], ["O", 0.6264, 0.3652, 0.0089], ["Ti", 0.1818, 0.6124, 0.3782], ["O", 0.4787, 0.8302, 0.897], ["O", 0.0003, 0.7245, 0.7085], ["N", 0.3904, 0.8323, 0.093], ["O", 0.5183, 0.3037, 0.8148], ["Ti", 0.1152, 0.882, 0.9703], ["O", 0.2178, 0.4307, 0.0758], ["N", 0.4619, 0.4836, 0.9042], ["N", 0.6006, 0.5014, 0.595], ["Ti", 0.8979, 0.0629, 0.6886], ["Si", 0.8315, 0.4883, 0.8711], ["O", 0.894, 0.9122, 0.6934], ["O", 0.1064, 0.2238, 0.8545], ["Si", 0.0407, 0.6507, 0.8206], ["O", 0.274, 0.9473, 0.2928], ["N", 0.899, 0.131, 0.8318], ["O", 0.1353, 0.0995, 0.25], ["O", 0.2674, 0.7378, 0.322], ["Si", 0.3898, 0.2099, 0.136], ["Si", 0.112, 0.4602, 0.1628], ["Ti", 0.1865, 0.7639, 0.652], ["Si", 0.8475, 0.8483, 0.2365], ["Si", 0.8827, 0.7812, 0.6652], ["Si", 0.1655, 0.0368, 0.6446], ["N", 0.4241, 0.849, 0.4234], ["N", 0.2079, 0.5023, 0.2673], ["N", 0.4227, 0.5287, 0.1409], ["Ti", 0.5298, 0.1533, 0.7803], ["Si", 0.5654, 0.0411, 0.1863], ["O", 0.5133, 0.7072, 0.2688], ["N", 0.3288, 0.6473, 0.9431], ["Ti", 0.6, 0.859, 0.3919], ["N", 0.1795, 0.272, 0.4078], ["N", 0.6953, 0.828, 0.9306], ["O", 0.1695, 0.6276, 0.7702], ["O", 0.5189, 0.937, 0.2629], ["N", 0.3674, 0.3646, 0.478], ["Si", 0.8052, 0.0835, 0.1654], ["O", 0.9461, 0.8597, 0.3312], ["O", 0.421, 0.2759, 0.0192], ["O", 0.4114, 0.6112, 0.4657], ["O", 0.6895, 0.068, 0.2348], ["Ti", 0.9331, 0.6526, 0.0476], ["O", 0.0421, 0.3477, 0.197], ["O", 0.8743, 0.7416, 0.155], ["Ti", 0.2661, 0.86, 0.4418], ["Ti", 0.2005, 0.1186, 0.3891], ["O", 0.7707, 0.0923, 0.6097], ["O", 0.832, 0.3568, 0.1383], ["O", 0.4311, 0.0746, 0.8676], ["O", 0.1318, 0.3182, 0.6429], ["N", 0.8135, 0.5527, 0.0002]]}, "structure_after_r2scan": {"lattice_angstrom": [[11.732, -0.342, 0.175], [-0.342, 11.849, -0.19], [0.175, -0.19, 12.07]], "sites_fractional": [["N", 0.5721, 0.6722, 0.7392], ["O", 0.9771, 0.2254, 0.0146], ["O", 0.7236, 0.8302, 0.3026], ["N", 0.2608, 0.8808, 0.9291], ["Si", 0.212, 0.0017, 0.1927], ["Si", 0.019, 0.1384, 0.9142], ["Si", 0.4402, 0.7435, 0.5153], ["Ti", 0.3928, 0.8174, 0.247], ["N", 0.5609, 0.6677, 0.045], ["O", 0.0535, 0.0955, 0.6202], ["O", 0.1669, 0.9245, 0.7042], ["Ti", 0.3814, 0.9914, 0.9939], ["O", 0.6423, 0.9868, 0.4772], ["O", 0.2577, 0.1482, 0.6947], ["Si", 0.322, 0.2881, 0.3654], ["Ti", 0.7934, 0.1952, 0.91], ["Si", 0.2, 0.2632, 0.7556], ["O", 0.0222, 0.6241, 0.3575], ["O", 0.1361, 0.9041, 0.1262], ["Si", 0.9344, 0.2738, 0.1375], ["O", 0.6505, 0.5357, 0.2027], ["Si", 0.4435, 0.5837, 0.0021], ["O", 0.3422, 0.1523, 0.3686], ["Si", 0.4987, 0.3537, 0.9407], ["O", 0.1717, 0.5252, 0.5058], ["N", 0.0269, 0.7306, 0.9426], ["Si", 0.3121, 0.4445, 0.1761], ["O", 0.5426, 0.9959, 0.0597], ["O", 0.8314, 0.3462, 0.881], ["O", 0.6359, 0.9432, 0.6987], ["N", 0.3082, 0.0828, 0.109], ["O", 0.8598, 0.9504, 0.1644], ["O", 0.6666, 0.1421, 0.8429], ["Si", 0.5438, 0.6119, 0.1749], ["O", 0.4009, 0.506, 0.6826], ["N", 0.5877, 0.7579, 0.5149], ["N", 0.1213, 0.7786, 0.5067], ["O", 0.9542, 0.5378, 0.8214], ["O", 0.8994, 0.1662, 0.2126], ["Ti", 0.9829, 0.7466, 0.437], ["Ti", 0.578, 0.8304, 0.0215], ["Ti", 0.5712, 0.5212, 0.7534], ["O", 0.22, 0.0099, 0.5121], ["Ti", 0.7227, 0.4503, 0.0926], ["N", 0.2646, 0.3773, 0.8181], ["O", 0.0368, 0.5556, 0.1108], ["O", 0.7797, 0.1114, 0.0363], ["N", 0.328, 0.7782, 0.6025], ["Ti", 0.6697, 0.6667, 0.6034], ["O", 0.5043, 0.1682, 0.1916], ["Ti", 0.4555, 0.4917, 0.5415], ["Si", 0.3479, 0.7775, 0.9631], ["Ti", 0.3101, 0.5174, 0.816], ["O", 0.8622, 0.7191, 0.5444], ["N", 0.3448, 0.317, 0.2285], ["O", 0.0527, 0.0159, 0.9516], ["O", 0.5554, 0.1252, 0.6345], ["O", 0.765, 0.7496, 0.7254], ["Ti", 0.6282, 0.8231, 0.7957], ["Si", 0.6542, 0.0375, 0.6031], ["O", 0.7209, 0.5051, 0.7962], ["Ti", 0.2028, 0.3796, 0.5267], ["O", 0.6192, 0.37, 0.0067], ["Ti", 0.1736, 0.6055, 0.3777], ["O", 0.476, 0.8283, 0.8995], ["O", 0.9971, 0.7305, 0.7185], ["N", 0.3845, 0.8308, 0.0949], ["O", 0.512, 0.2936, 0.8177], ["Ti", 0.1095, 0.8799, 0.9794], ["O", 0.2194, 0.423, 0.0751], ["N", 0.4664, 0.4846, 0.8988], ["N", 0.6094, 0.5162, 0.589], ["Ti", 0.9089, 0.0665, 0.6782], ["Si", 0.8298, 0.4822, 0.8696], ["O", 0.9081, 0.9148, 0.662], ["O", 0.1214, 0.2032, 0.8503], ["Si", 0.039, 0.6522, 0.8204], ["O", 0.2731, 0.9399, 0.2953], ["N", 0.9061, 0.1199, 0.8268], ["O", 0.1291, 0.0842, 0.2636], ["O", 0.262, 0.7335, 0.3275], ["Si", 0.3885, 0.2106, 0.1381], ["Si", 0.1131, 0.4614, 0.1579], ["Ti", 0.1844, 0.7726, 0.6559], ["Si", 0.8496, 0.8426, 0.2438], ["Si", 0.8854, 0.7816, 0.6666], ["Si", 0.1772, 0.0429, 0.6416], ["N", 0.4231, 0.8482, 0.423], ["N", 0.2072, 0.5027, 0.2623], ["N", 0.4257, 0.5263, 0.1341], ["Ti", 0.53, 0.146, 0.7837], ["Si", 0.5606, 0.0472, 0.1864], ["O", 0.5087, 0.7112, 0.2639], ["N", 0.3284, 0.6395, 0.947], ["Ti", 0.5979, 0.8665, 0.3921], ["N", 0.1747, 0.2714, 0.4123], ["N", 0.694, 0.8488, 0.9272], ["O", 0.1694, 0.6378, 0.7686], ["O", 0.5149, 0.9419, 0.2629], ["N", 0.3662, 0.3711, 0.474], ["Si", 0.8086, 0.0734, 0.159], ["O", 0.9437, 0.8523, 0.3412], ["O", 0.4151, 0.2751, 0.0211], ["O", 0.4089, 0.6133, 0.4715], ["O", 0.6889, 0.0707, 0.228], ["Ti", 0.9363, 0.6472, 0.0532], ["O", 0.0345, 0.3513, 0.1929], ["O", 0.8763, 0.7348, 0.1623], ["Ti", 0.2645, 0.858, 0.4408], ["Ti", 0.1916, 0.117, 0.3977], ["O", 0.7816, 0.1016, 0.6091], ["O", 0.822, 0.347, 0.1313], ["O", 0.4268, 0.0664, 0.8723], ["O", 0.1394, 0.3193, 0.6513], ["N", 0.8156, 0.5458, 0.0004]]}, "run_times": ["r²SCAN and HSE06 on the channel's crystal in our DFT code (4 atoms): 11 s on 16 vCPUs (Intel Xeon).", "melt, quench and vibrations of the glass with PET-MAD, 6 runs (115 atoms): 1,496 to 3,101 s each on 4 vCPUs (AMD EPYC).", "r²SCAN relaxation of the glass in our DFT code, 6 runs (115 atoms): 349 to 1,073 s each on 16 vCPUs (Intel Xeon).", "levels of the glass in our DFT code, once with HSE06 and twice with dielectric-dependent PBE0, 6 runs (115 atoms): 582 to 804 s each on 16 vCPUs (Intel Xeon).", "melt and quench of the insulator on the channel with PET-MAD, 10 runs (296 atoms): 568 to 1,846 s each on 16 vCPUs (AMD EPYC, Intel Xeon).", "r²SCAN relaxation of the stack in our DFT code, 10 runs (386 atoms): 430 to 943 s each on 16 vCPUs (Intel Xeon)."]}